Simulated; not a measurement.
{"formula": "BiPtSbO6", "space_group": "P-31c", "property": "band gap", "method": {"name": "HSE06, without phonons or spin–orbit coupling, but for the values that name the coupling", "program": "dft", "known_error": "We have no test on such crystals, and in our tests on nine compounds of Pd, Pt or Ir without moments, none an oxide, fluoride or chloride, HSE06 missed the measured gap by 0.3 eV on average, either way."}, "notes": ["If this gap lies between the filled and the empty d levels of Pt, excitations within that shell can absorb light far below it.", "HSE06's band edges were sought on its k-mesh, at points where the ground state's bands lie at or near their edges, and where its own levels pointed to a narrower gap. So a place that symmetry doesn't fix is usually taken from those bands, and is only rough.", "The change that spin–orbit coupling makes to the gap is from HSE06 made self-consistent with it.", "Coordinates of k are in the reciprocal axes of the conventional cell."], "values": {"band_gap_eV": 2.83, "gap_type": "indirect", "valence_top_at": "near k = (0.65, −0.32, 0.26)", "conduction_bottom_at": "M", "least_direct_gap_eV": 2.92, "least_direct_gap_at": "M", "band_gap_with_spin_orbit_eV": 2.64, "least_direct_gap_with_spin_orbit_eV": 2.68}, "structure": {"cell": {"a": 5.282, "c": 9.945}, "sites": [["Bi", "2b", 0, 0, 0], ["Pt", "2c", "1/3", "2/3", 0.25], ["Sb", "2d", "2/3", "1/3", 0.25], ["O", "12i", 0.0019, 0.3643, 0.6407]], "relaxed_in": "r²SCAN", "starting_structure": "a calculated one from the Alexandria database"}, "ground_state": {"method": "r²SCAN", "program": "dft", "energy_above_hull_meV_per_atom": 7, "band_gap_eV": 1.82, "band_gap_with_spin_orbit_eV": 1.65, "magnetic_order": "none"}, "run_times": {"this_property": ["HSE06 single point with band energies, 2 runs (18 atoms): 25 s (32 k-points, bands at 2 k-points) and 29 s (48 k-points, bands at 3 k-points) on 16 vCPUs (AMD EPYC).", "HSE06+SOC single point with band energies (18 atoms, 32 k-points, bands at 2 k-points): 2.0 min on 32 vCPUs (AMD EPYC).", "Together these used 77 vCPU-minutes."]}}